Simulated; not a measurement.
{"guest": "S", "face": "NiAl(110)", "about": "S on the face and between the atoms under it. That bears on whether it gathers at the face of a growing film of NiAl, or is buried in it. The face was cut from the crystal with a = 2.88 Å, with Al and Ni outermost.", "coverage": "1 S atom in the cell, or 1.4 on each nm²", "method": "Plane-wave PAW DFT in VASP 6.6.1, with its usual datasets at 450 eV. rev-vdW-DF2 made the structures, from the proposals of the learned potential PET-MAD. RPBE, BEEF-vdW and r²SCAN+rVV10 are single points on those, with all lengths scaled to each one's own lattice. The face is an ideal one, in a small cell with no other defect, and energies are electronic unless they say otherwise. The slab is Al36Ni36, 10.3 Å thick with its lowest 24 atoms held, in a cell of 0.70 nm² by 23.7 Å. Its k-mesh is 3×3 for structures and 4×4 shifted for energies, which are extrapolated from a Gaussian smearing of 0.2 eV, and have a dipole correction. The slab's runs have no spin, and each state was tested for a magnet from one start in rev-vdW-DF2. Against rev-vdW-DF2's, lengths are +1.3% in RPBE, +0.7% in BEEF-vdW, -0.7% in r²SCAN+rVV10. A depth is measured from the surface that a ball of radius 4 Å traces as it rolls over the film's nuclei. An atom is on the face where that is negative, shallow down to 2.15 Å, and deep from there to 4.3 Å.", "search": "PET-MAD relaxed 112 starts of the atom, on the face and under it, and found 9 minima that leave the other atoms on their sites. DFT relaxed the lowest few of each zone, and also started in up to three shallow holes where PET-MAD has no minimum. A zone's state is the lowest that ended there. Any structure in which whole planes of the film had slid was set aside, even if lower, since these values are for the unfaulted film. PET-MAD then tried 36 bands between near minima, and 48 pushes of the atom. A top is the highest saddle that DFT converged on the lowest route that was found between two states, and was followed down on both sides. A route may begin at any site on the face whose depth is less than −0.8 Å, since moves along the face are taken to be easier. A lower state or route may exist, and a hop this near the face needn't have the bulk's barrier. Last, as a test, each buried state with a film atom over 0.6 Å off its clean site was shaken at random, by about 0.08 Å an atom, and relaxed again. One such shake can miss an unstable state.", "known_errors": ["Our check against measurements, mostly quoted ones, had only lone atoms in pure metals, with no halogen and only two on a lattice site. It added the interstitials' zero-point energies. For the deepest H's energy against the enthalpy of solution in the bulk, in 14 cases (H), rev-vdW-DF2 was off by a mean 0.11 eV (24% of their mean size), and by 21% in the changes between them, which met our mark. The first figure is 42% in RPBE, 52% in BEEF-vdW and 23% in r²SCAN+rVV10. For the face's state against the deepest, beside the enthalpy of segregation, in 15 cases (C, S, Si and H), rev-vdW-DF2 was off by a mean 0.29 eV (23% of their mean size), and by 56% in the changes between them, which missed our mark. The first figure is 25% in RPBE, 25% in BEEF-vdW and 30% in r²SCAN+rVV10. Those on a lattice site were off by 0.70 eV (50%) and 0.75 eV (79%), against measurements that we had marked beforehand as weak.", "For the barriers against measured ones, most of which are of diffusion in the bulk and were set beside the inner hop's, in 15 cases (C, H, N and O), rev-vdW-DF2 was off by a mean 0.24 eV (18% of their mean size), and by 34% in the changes between them, which missed our mark. The first figure is 17% in RPBE, 19% in BEEF-vdW and 19% in r²SCAN+rVV10.", "In random samples, the differences between a case's states and tops moved by a mean 0.01 eV (1% of their mean size) and at most 0.10 eV, in 174 cases, with two more k-points each way in rev-vdW-DF2. Lone atoms' formation energies then moved by a mean 0.01 eV (1% of their mean size) and at most 0.14 eV, in 171 cases. The Bader charges' grid wasn't tested.", "Our DFT code, a second code with its own datasets, differed on the energies between states and tops by a mean 0.02 eV (1% of their mean size) and at most 0.14 eV, in 122 cases, and in r²SCAN+rVV10 by a mean 0.02 eV (1% of their mean size) and at most 0.15 eV, in 122 cases. It didn't repeat the formation energies.", "On lattice sites, a larger slab moved those differences in rev-vdW-DF2 by a mean 0.11 eV (13% of their mean size) and at most 0.53 eV, in 18 cases, and the formation energies by a mean 0.09 eV (5% of their mean size) and at most 0.59 eV, in 20 cases.", "Between the atoms, a larger slab moved those differences in rev-vdW-DF2 by a mean 0.08 eV (4% of their mean size) and at most 0.37 eV, in 9 cases, and the formation energies by a mean 0.05 eV (4% of their mean size) and at most 0.20 eV, in 9 cases.", "With three times the starts, on the same potential, 1 of 119 states and 1 of 15 tops were new or over 0.05 eV lower."], "states": {"on the face": {"formation_energy_eV": {"from": "H2S less H2, in the gas", "rev-vdW-DF2": -1.72, "RPBE": -1.25, "BEEF-vdW": -1.52, "r²SCAN+rVV10": -1.77, "range": "0.52 eV, 33% of their mean size", "signs": "agree"}, "in_rev-vdW-DF2": {"depth_Å": -1.88, "height_over_the_clean_face's_outermost_atoms_Å": 1.39, "nearest_neighbours_Å": {"Ni": [2.25, 2.25], "Al": [2.45, 2.45]}, "bader_charge_e": -1.05, "largest_move_of_a_film_atom_Å": 0.22, "strain_energy_of_the_film_without_its_guests_on_the_structures_mesh_eV": 0.21, "wavenumbers_cm-1": "125 230 273", "it_and_its_neighbours_Å": "S 0.00 0.00 1.39; Ni 0.55 -1.56 -0.15; Ni -0.56 1.56 -0.15; Al 1.92 0.67 0.02; Al -1.92 -0.67 0.02"}}, "shallow": "No minimum was found that leaves the other atoms on their sites. DFT's starts there ended 4 on the face.", "deep": {"formation_energy_eV": {"from": "H2S less H2, in the gas", "rev-vdW-DF2": 2.89, "RPBE": 3.46, "BEEF-vdW": 3.28, "r²SCAN+rVV10": 3.66, "range": "0.77 eV, 23% of their mean size", "signs": "agree"}, "energy_over_that_on_the_face_eV": {"rev-vdW-DF2": 4.6, "RPBE": 4.71, "BEEF-vdW": 4.8, "r²SCAN+rVV10": 5.43, "range": "0.83 eV, 17% of their mean size", "signs": "agree"}, "in_rev-vdW-DF2": {"depth_Å": 2.5, "height_over_the_clean_face's_outermost_atoms_Å": -2.56, "nearest_neighbours_Å": {"Ni": [2.14, 2.14, 2.28, 2.32], "Al": [2.2, 2.27]}, "bader_charge_e": -1.29, "largest_move_of_a_film_atom_Å": 1.26, "strain_energy_of_the_film_without_its_guests_on_the_structures_mesh_eV": 3.53, "wavenumbers_cm-1": "258 341 378", "it_and_its_neighbours_Å": "S 0.00 0.00 -2.56; Ni 1.64 -1.28 -2.09; Ni 0.33 2.05 -2.04; Al -1.76 -0.50 -1.33; Al 1.21 0.50 -4.42; Ni -0.34 -1.62 -4.13; Ni -1.31 1.14 -4.10"}}}, "doubts": ["Some of these results are doubtful; see the notes after them."], "notes_on_the_results": {"doubts": ["The deep state has a whole plane of the film shifted sideways by 0.3 Å, so its energy may depend on the slab's size.", "The deep state isn't the lowest that was found. A structure with one of the film's atoms moved by over 1.5 Å lies 0.32 eV lower, in rev-vdW-DF2 on the structures' mesh, and such structures weren't sought for themselves.", "The top before the deep state is mainly a motion of other atoms than the one that goes in, so its prefactors are rough."]}, "run_times": ["rev-vdW-DF2 single points on a crystal at several volumes in VASP (2 atoms): 381 s on 16 vCPUs (AMD EPYC).", "RPBE single points on a crystal at several volumes in VASP (2 atoms): 28 s on 16 vCPUs (AMD EPYC).", "BEEF-vdW single points on a crystal at several volumes in VASP (2 atoms): 385 s on 16 vCPUs (AMD EPYC).", "r²SCAN+rVV10 single points on a crystal at several volumes in VASP (2 atoms): 86 s on 16 vCPUs (AMD EPYC).", "a search with the learned potential PET-MAD, 5 runs (72 to 73 atoms): 28 to 3,673 s each on 16 vCPUs (AMD EPYC).", "rev-vdW-DF2 relaxation of a slab in VASP, with the learned potential PET-MAD choosing the steps, 16 runs (72 to 73 atoms): 551 to 6,913 s each on 16 vCPUs (AMD EPYC, Intel Xeon).", "rev-vdW-DF2 single point on a slab in VASP, with Bader's charges by critic2, 4 runs (72 to 73 atoms): 431 to 908 s each on 16 vCPUs (AMD EPYC, Intel Xeon).", "RPBE, BEEF-vdW and r²SCAN+rVV10 single points on a slab in VASP, 4 runs (72 to 73 atoms): 2,386 to 4,331 s each on 16 vCPUs (AMD EPYC, Intel Xeon).", "rev-vdW-DF2 test for spin in VASP (72 atoms): 1,270 s on 16 vCPUs (AMD EPYC).", "rev-vdW-DF2 test for spin, force constants of a guest, and single point without it in VASP, 3 runs (73 atoms): 2,311 to 4,872 s each on 16 vCPUs (AMD EPYC, Intel Xeon).", "rev-vdW-DF2 search for a saddle in VASP, with the learned potential PET-MAD choosing the steps, 2 runs (73 atoms): 1,549 to 2,468 s each on 16 vCPUs (AMD EPYC, Intel Xeon).", "rev-vdW-DF2 band between two minima in VASP, with the learned potential PET-MAD choosing the steps, 2 runs (73 atoms): 1,725 to 8,866 s each on 32 vCPUs (AMD EPYC).", "rev-vdW-DF2 relaxations from a saddle's two sides in VASP, with the learned potential PET-MAD choosing the steps (73 atoms): 2,273 s on 16 vCPUs (AMD EPYC).", "rev-vdW-DF2 relaxation of a molecule, and its single points in four functionals, in VASP, 2 runs (2 to 3 atoms): 132 to 206 s each on 16 vCPUs (AMD EPYC)."]}